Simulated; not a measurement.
{"formula": "BiTeO4", "space_group": "Cc", "property": "effective masses", "method": {"name": "r²SCAN without spin–orbit coupling or phonons, as the bare bands' conductivity masses, averaged over each edge's carriers at 300 K", "program": "The DFT code and BoltzTraP2 26.3.1", "known_error": "Without spin–orbit coupling, masses in compounds of Tl, Pb, Bi, Po or At can be far off, and in our tests on two lead chalcogenides were about four times the measured ones or more."}, "notes": ["A carrier's mass is the harmonic mean over directions.", "The distance to the next band is the least at one k-point, among the states within 0.1 eV of the edge.", "Spin–orbit coupling on its heavy atoms can change the masses markedly.", "Coordinates of k are in the reciprocal axes of the conventional cell.", "The remaining notes are on the crystal's structure and ground state.", "With spin–orbit coupling a gap in r²SCAN is usually too narrow, so it needn't be nearer the real one than the gap without."], "structure": {"cell": {"a": 12.84, "b": 5.606, "c": 10.297, "beta": 114.69}, "sites": [["Bi", "4a", 0, 0.0352, 0], ["Bi", "4a", 0.2248, 0.4554, 0.5849], ["Te", "4a", 0.0027, 0.4919, 0.239], ["Te", "4a", 0.2727, 0.0803, 0.8569], ["O", "4a", 0.0747, 0.2796, 0.4003], ["O", "4a", 0.1034, 0.2648, 0.8593], ["O", "4a", 0.1056, 0.3786, 0.16], ["O", "4a", 0.1845, 0.101, 0.6517], ["O", "4a", 0.3165, 0.3961, 0.8394], ["O", "4a", 0.3933, 0.0912, 0.3226], ["O", "4a", 0.4032, 0.2546, 0.626], ["O", "4a", 0.4291, 0.2161, 0.0873]], "relaxed_in": "r²SCAN", "starting_structure": "a calculated one from the Materials Project"}, "values": {"electron_mass_mₑ": 0.94, "electron_masses_by_direction_mₑ": {"at 12° from a": 0.48, "at 12° from the normal to the ab plane": 1.7, "along b": 2.0}, "electron_density_of_states_mass_mₑ": 1.2, "effective_density_of_conduction_states_at_300_K_per_cm3": 3.1e+19, "conduction_bottom_at": "zone-boundary point k = (1, 0, 0)", "distance_to_the_next_conduction_band_eV": 0.16, "hole_mass_mₑ": 1.7, "hole_masses_by_direction_mₑ": {"at 4° from a": 0.86, "along b": 2.6, "at 4° from the normal to the ab plane": 4.2}, "hole_density_of_states_mass_mₑ": 4.3, "effective_density_of_valence_states_at_300_K_per_cm3": 2.2e+20, "valence_top_at": "zone-boundary point k = (0.5, 0.5, −0.5)", "distance_to_the_next_valence_band_eV": 0.06}, "ground_state": {"method": "r²SCAN", "program": "dft", "energy_above_hull_meV_per_atom": 0, "magnetic_order": "none"}, "notes_on_the_results": {"notes": ["The remaining notes are on the crystal's structure and ground state.", "Without spin–orbit coupling, a wide gap in r²SCAN of an oxide of Bi is typically within about 10% of the measured edge of absorption."]}, "run_times": {"this_property": ["r²SCAN single point with band energies, 6 runs (24 atoms, 30 k-points): from 18 s (bands at 52 k-points) to 96 s (bands at 264 k-points) on 16 vCPUs (AMD EPYC), summing to 5.7 min.", "BoltzTraP2, band interpolation and Boltzmann transport (24 atoms, 6 bands, 634 irreducible k-points): 35 s on 4 vCPUs (AMD EPYC).", "Together these used 93 vCPU-minutes."]}}